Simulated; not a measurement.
{"formula": "TiMoAl6", "space_group": "P4/mmm", "property": "relaxed structure and formation energy", "method": {"name": "r²SCAN", "program": "dft", "known_error": "On alloys and other crystals with few anions or none in our tests, it missed measured formation enthalpies by 0.05 eV per atom and volumes by 1.5% on average. Its competing phases and elements may have used one too. Put on one zero, their energies agreed within 0.13 meV per atom in nine of ten, but about one magnetic run in fifty ended in another state."}, "notes": ["A learned potential took the relaxation's first steps, and DFT finished it. No distortion of lower symmetry was looked for, except any that an order of spins or orbitals brings, so the crystal may be unstable against one.", "The hull is built from a list of measured and predicted phases of these elements, in the same method. Most of those were relaxed by a learned potential and then loosely by DFT, which in a few left the potential's cell as it was.", "In our tests the cohesive energies of 22 transition metals missed by 0.4 eV per atom on average, and a compound carries its elements' errors in proportion.", "The states at the Fermi level are averaged over about 0.1 eV.", "A label such as Al1 counts that element's sites, in the structure's order.", "The formation energy is relative to ω-Ti (lower in r²SCAN than its usual form), bcc Mo and fcc Al.", "Our list of phases has no other structure of this formula, so none was compared.", "The relaxed crystal is itself among the listed phases, one from the Materials Project."], "values": {"formation_energy_eV_per_atom": -0.399, "energy_above_hull_meV_per_atom": 0, "cohesive_energy_eV_per_atom": 4.38, "band_gap_eV": 0.0, "states_at_fermi_level_per_eV_per_atom": 0.22, "unenhanced_sommerfeld_coefficient_mJ_per_K2_per_mol_of_atoms": 0.52, "density_g_per_cm3": 4.19, "volume_Å3_per_atom": 15.14, "magnetic_order": "none", "dimensions_of_bonding": 3, "is_polar": false, "nearest_neighbours_Å": {"Al–Al": 2.68, "Mo–Al": 2.68, "Ti–Al": 2.68}, "neighbours": {"Ti": "12 Al (4 at 2.68 and 8 at 2.82 Å) [cuboctahedron]", "Mo": "12 Al (4 at 2.68 and 8 at 2.84 Å) [cuboctahedron]", "Al1": "4 Mo at 2.68 Å and 8 Al at 2.84 Å [cuboctahedron]", "Al2": "4 Ti at 2.68 Å and 8 Al at 2.82 Å [cuboctahedron]", "Al3": "8 Al (4 at 2.68, 2 at 2.82 and 2 at 2.84 Å), 2 Ti at 2.82 Å and 2 Mo at 2.84 Å [cuboctahedron]"}, "shortest_distances_of_other_pairs_Å": {"Ti–Ti": 3.79, "Mo–Mo": 3.79}, "lowest_mixture_of_other_formulas": [{"formula": "MoAl3", "space_group": "C2/m", "share_of_atoms": 0.5, "formation_energy_eV_per_atom": -0.355, "structure_is_from": "the Materials Project"}, {"formula": "TiAl3", "space_group": "I4/mmm", "share_of_atoms": 0.5, "formation_energy_eV_per_atom": -0.44}], "energy_above_that_mixture_meV_per_atom": -1}, "structure": {"cell": {"a": 3.795, "c": 8.414}, "sites": [["Ti", "1a", 0, 0, 0], ["Mo", "1d", 0.5, 0.5, 0.5], ["Al", "1b", 0, 0, 0.5], ["Al", "1c", 0.5, 0.5, 0], ["Al", "4i", 0, 0.5, 0.2482]], "relaxed_in": "r²SCAN", "before_relaxation": {"source": "a calculated one from the Materials Project", "space_group": "P4/mmm", "cell": {"a": 3.793, "c": 8.409}, "sites": [["Ti", "1a", 0, 0, 0], ["Mo", "1d", 0.5, 0.5, 0.5], ["Al", "1b", 0, 0, 0.5], ["Al", "1c", 0.5, 0.5, 0], ["Al", "4i", 0, 0.5, 0.2481]]}}, "notes_on_the_results": {"notes": ["No lower state came from starting with parallel or opposed spins.", "Its electrons could fill whole bands, but these overlap the next by at least 0.72 eV."]}, "run_times": {"relaxation_and_ground_state": ["The learned potential PET-MAD, first guess at the structure, which DFT may not use (8 atoms): 14 s on 4 vCPUs (AMD EPYC).", "r²SCAN single point, 10 runs: from 6 s (8 atoms, 300 k-points, light settings) to 16 s (16 atoms, 196 k-points, spin-polarised, light settings) on 4 vCPUs, summing to 1.7 min.", "r²SCAN single point (16 atoms, 150 k-points, spin-polarised, light settings): 8 s on 16 vCPUs (AMD EPYC).", "r²SCAN relaxation (8 atoms, 294 k-points, 4 steps): 9 s on 4 vCPUs (AMD EPYC).", "r²SCAN single point with band energies, 3 runs (8 atoms, 384 k-points): from 6 s (bands at 7 k-points) to 11 s (bands at 178 k-points) on 4 vCPUs (AMD EPYC), summing to 24 s.", "r²SCAN single point with band energies (8 atoms, 384 k-points, bands at 545 k-points): 9 s on 16 vCPUs (AMD EPYC).", "Together these used 15 vCPU-minutes."]}}